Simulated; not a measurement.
{"formula": "TlSr2YCu2O7", "space_group": "P4/mmm", "property": "dielectric response", "method": {"name": "r²SCAN finite displacements for the vibrations and the Born charges, by forces and Berry phases, and PBEsol+U (U = 7 eV on Cu) perturbation theory for the electronic permittivity, at 0 K, in its magnetic order", "program": "dft", "known_error": "In our tests on magnetic insulators, nearly all with a U, PBEsol's electronic permittivity on its own structures was typically 17% above the measured one (17 crystals, whose mean errors ran from 5 to 40%), and in CrN, where it stood in as it does here, both permittivities were about 35% above those of one measured film."}, "notes": ["The indices and the reflectance, at normal incidence, hold well below the gap and above the vibrations, and the polarisability is by Clausius and Mossotti's relation. A single permittivity is a mean over directions, and the single index and the reflectance follow from the mean electronic permittivity. The principal indices are listed lowest first, and the birefringence is their spread.", "Tensors have x along a and y in the plane of a and b, and a Born tensor is that of the atom at its site's listed position, with a row for each direction of the field. An element's sites are numbered in the structure's order.", "The listed frequencies are harmonic, at Γ and transverse, with each degenerate set given once, and a negative one is imaginary. Stability away from Γ wasn't calculated.", "The values leave out spin–orbit coupling.", "The remaining notes are on the crystal's structure and ground state.", "r²SCAN can choose the wrong magnetic order, or give one to a crystal that really has none."], "caution": "Some of these results are doubtful; see the notes after them.", "structure": {"cell": {"a": 3.79, "c": 11.993}, "sites": [["Tl", "1a", 0, 0, 0], ["Sr", "2h", 0.5, 0.5, 0.2075], ["Y", "1d", 0.5, 0.5, 0.5], ["Cu", "2g", 0, 0, 0.3639], ["O", "1c", 0.5, 0.5, 0], ["O", "2g", 0, 0, 0.1735], ["O", "4i", 0, 0.5, 0.3792]], "relaxed_in": "r²SCAN", "starting_structure": "a calculated one from the Materials Project"}, "values": {"static_permittivity": null, "electronic_permittivity": 6.82, "ionic_permittivity": null, "refractive_index": 2.61, "principal_refractive_indices": [2.409, 2.708, 2.708], "birefringence": 0.3, "reflectance_below_the_gap": 0.199, "electronic_polarisability_Å3_per_formula_unit": 27.2, "static_permittivity_tensor": null, "electronic_permittivity_tensor": [[7.34, 0, 0], [0, 7.34, 0], [0, 0, 5.8]], "born_charges_e": [{"site": "Tl", "mean": 3.07, "tensor": [[3.41, 0, 0], [0, 3.41, 0], [0, 0, 2.38]]}, {"site": "Sr", "mean": 2.49, "tensor": [[2.38, 0, 0], [0, 2.38, 0], [0, 0, 2.7]]}, {"site": "Y", "mean": 4.13, "tensor": [[3.85, 0, 0], [0, 3.85, 0], [0, 0, 4.7]]}, {"site": "Cu", "mean": 1.85, "tensor": [[2.36, 0, 0], [0, 2.36, 0], [0, 0, 0.82]]}, {"site": "O1", "mean": -2.6, "tensor": [[-2.97, 0, 0], [0, -2.97, 0], [0, 0, -1.87]]}, {"site": "O2", "mean": -2.01, "tensor": [[-1.93, 0, 0], [0, -1.93, 0], [0, 0, -2.18]]}, {"site": "O3", "mean": -2.31, "tensor": [[-1.96, 0, 0], [0, -3.0, 0], [0, 0, -1.98]]}], "infrared_active_frequencies_cm-1": [-109, 71, 113, 116, 159, 183, 209, 236, 317, 352, 413, 558, 648], "permittivity_that_each_adds": null, "other_optical_frequencies_cm-1": [80, 141, 145, 173, 184, 206, 325, 380, 423, 479, 644], "highest_polar_longitudinal_frequency_cm-1": 686}, "ground_state": {"method": "r²SCAN", "program": "dft", "energy_above_hull_meV_per_atom": 0, "magnetic_order": "antiferromagnetic"}, "notes_on_the_results": {"notes": ["Perturbation theory here doesn't take r²SCAN with spin, so the electronic permittivity is PBEsol+U's, on the same structure. HSE06 gave no electronic permittivity. The response to a field didn't converge with the k-points of our usual mesh, and no finer one was run. So PBEsol stood in for HSE06, with a U of 7 eV on Cu. In our tests PBEsol+U's value was 8 to 34% above HSE06's in seven magnets, and 81% in one with a narrow gap, so it doesn't compare well with another crystal's in HSE06.", "The static permittivity is too unsure to count as a result. A vibration at Γ is imaginary, at 109i cm⁻¹, so in r²SCAN the crystal would distort, unless zero-point motion or heat holds it. The ions' response holds only at a minimum. Moving the atoms along the vibration at 109i cm⁻¹ would lower the space group to Amm2 or Pmm2, or further, depending on how its components are combined. From the electrons and the real vibrations alone, the static permittivity would be 20.0 in the plane of a and b and 14.3 along c, with a mean of 18.1. That leaves out a polar vibration that came out imaginary or at zero, so a real crystal's value may be far higher for a field along that vibration's dipole.", "The lowest optical vibration's kinetic energy is 68% O and 30% Tl, and the highest one's 86% O and 14% Cu.", "By site, the lowest vibration's kinetic energy is 59% O1 and 30% Tl.", "With so narrow a gap the electronic permittivity can be far off.", "Whether it has a gap depends on its magnetic state, since it is a metal in at least one other that was tried.", "The structure's symmetry forbids piezoelectricity.", "For comparison, the crystal was relaxed again and calculated wholly in PBEsol, with a U of 7 eV on Cu. Its volume there is 0.6% smaller. Its gap on the k-mesh is then 0.85 eV. That gives a mean electronic permittivity of 6.76 and no firm static one, with the lowest vibration at 112i cm⁻¹. That relaxation, and any run in PBEsol with phonons or Berry phases, count in this record's times, but not in its values.", "A separate calculation in HSE06, on the structure that is given, and free to go on to a finer k-mesh, gave a mean electronic permittivity of 4.98.", "The remaining notes are on the crystal's structure and ground state.", "Without a U, the gap in r²SCAN of a compound with moments on an open d shell can be several times too narrow."]}, "run_times": {"this_property": ["r²SCAN finite-difference Γ-point phonons with their ground state (26 atoms, 64 k-points, spin-polarised): 5.6 min on 16 vCPUs (AMD EPYC).", "r²SCAN single point with Berry-phase polarisation, 19 runs (26 atoms, 196 k-points, spin-polarised): 29 to 93 s each on 16 vCPUs, summing to 16 min.", "HSE06 single point (26 atoms, 32 k-points, spin-polarised): 61 s on 16 vCPUs (AMD EPYC).", "HSE06 DFPT permittivity and Born charges with their ground state (26 atoms, 32 k-points, spin-polarised): 26 min on 32 vCPUs (AMD EPYC).", "PBEsol+U single point, 4 runs (26 atoms, spin-polarised): from 24 s (32 k-points) to 49 s (128 k-points) on 4 vCPUs (AMD EPYC), summing to 2.3 min.", "PBEsol+U search for the lowest filling of the orbitals (26 atoms, 8 k-points, spin-polarised, light settings): 16 s on 4 vCPUs (AMD EPYC).", "PBEsol+U single point with band energies, 5 runs (26 atoms, 128 k-points, spin-polarised): from 18 s (bands at 18 k-points) to 32 s (bands at 55 k-points) on 16 vCPUs (AMD EPYC), summing to 2.0 min.", "PBEsol+U DFPT permittivity and Born charges with their ground state (26 atoms, 64 k-points, further k-points of its own for the field's response, spin-polarised): 2.1 min on 16 vCPUs (AMD EPYC).", "PBEsol+U relaxation (26 atoms, 64 k-points, spin-polarised, 6 steps): 22 s on 16 vCPUs (AMD EPYC).", "PBEsol+U DFPT Γ-point phonons, permittivity and Born charges with their ground state (26 atoms, 64 k-points, further k-points of its own for the field's response, spin-polarised): 3.8 min on 16 vCPUs (AMD EPYC).", "Together these used 22 vCPU-hours."]}}